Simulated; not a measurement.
{"formula": "Zr6Fe2Pd", "space_group": "Immm", "property": "orbital make-up of the electronic states", "method": {"name": "r²SCAN, with Löwdin's projections of the states", "program": "our DFT code", "known_error": "In our tests on 61 crystals, our DFT code and VASP agreed within 0.05 eV on a centre and 1 point on a share nine times in ten, but another choice of orbitals often changes a share by 10 to 60% of itself, and typically moves a centre by 0.1 eV, or by 0.3 for an early metal's d and 0.7 for a metal's p."}, "notes": ["Our DFT code projects the states on free atoms' orbitals, made orthogonal by Löwdin's method, and our own script averages over energy, so counts and shares are approximate.", "A shell's centre is the mean energy of the middle 80% of its filled states, over all its element's atoms, and its marks are the means around their 10% and 90% points. Its count includes its share of the bonds, so a formally empty shell has one too.", "Energies are from the Fermi level, and states are counted down to −12 eV, or −17 for Zr 4d. A shell may have gaps between its marks, so its centre is a mean and needn't be a level. Weight in a distant band can pull a mark far out, and the centre too.", "Densities of states are of both spins, and are converged to about 5%, except beside narrow peaks and in dips. Those at the Fermi level are averaged over about 0.1 eV, so beside a steep edge they take in its tail.", "The rest of the states lies in shells that aren't named, such as most elements' outer s, or in no orbital, as between the atoms. Most metals' empty p shells aren't projected on, so their neighbours' counts and shares take in part of that weight.", "The remaining notes are on the crystal's structure and ground state.", "r²SCAN puts the magnetic metals Cr, Fe and Co too low in energy beside many of their compounds, so one that has been made can seem unstable, most of all where that element is among its competing phases.", "r²SCAN can give a metal moments that are too large, or that the real one lacks, and can choose the wrong order."], "caution": "The crystal's structure or ground state is in some doubt; see the notes after the results.", "structure": {"cell": {"a": 8.674, "b": 8.816, "c": 9.197}, "sites": [["Zr", "8l", 0, 0.3043, 0.2404], ["Zr", "8m", 0.1936, 0, 0.1729], ["Zr", "8n", 0.2815, 0.313, 0], ["Fe", "4g", 0, 0.1596, 0], ["Fe", "4i", 0, 0, 0.3816], ["Pd", "2b", 0, 0.5, 0.5], ["Pd", "2d", 0.5, 0, 0.5]], "relaxed_in": "r²SCAN", "starting_structure": "a calculated one from the Alexandria database"}, "values": {"filled_shells": {"Zr 4d": {"electrons_per_atom": 3.1, "centre_eV": -1.83, "lower_mark_eV": -3.8, "upper_mark_eV": -0.4}, "Fe 3d": {"electrons_per_atom": 6.9, "centre_eV": -2.05, "lower_mark_eV": -3.4, "upper_mark_eV": -0.7}, "Pd 4d": {"electrons_per_atom": 9.2, "centre_eV": -3.79, "lower_mark_eV": -4.3, "upper_mark_eV": -2.5}}, "states_at_the_fermi_level_per_eV_per_atom": 0.91, "mean_states_per_eV_per_atom_in_ranges_from_the_fermi_level": {"−1.5 to 0 eV": 1.04, "−0.3 to 0 eV": 0.91, "0 to 0.3 eV": 1.19, "0 to 1.5 eV": 1.24}, "shares_at_the_fermi_level_percent": {"Zr 4d": 67, "Fe 3d": 16, "Pd 4d": 3, "the rest": 14}, "states_at_the_fermi_level_per_eV_per_atom_of_its_element": {"Zr 4d": 0.92, "Fe 3d": 0.64, "Pd 4d": 0.24}}, "ground_state": {"method": "r²SCAN", "program": "our DFT code", "energy_above_hull_meV_per_atom": 124, "magnetic_order": "ferromagnetic", "kind_of_order_is_decided_in_this_method": false}, "notes_on_the_results": {"notes": ["Within 1.5 eV of the Fermi level the density of states, per eV and atom and averaged over about 0.1 eV, is highest (1.38) at +0.75 eV. Within 1.5 eV of the Fermi level it is lowest (0.84) at −0.10 eV.", "The remaining notes are on the crystal's structure and ground state.", "The magnetic order is undecided, since the lowest states are too close to rank with confidence."]}, "run_times": {"this_property": ["Our DFT code, r²SCAN single point with density of states (18 atoms, 6×6×6 k-mesh, 11×11×11 k-mesh for the density of states, spin-polarised): 12 min on 32 vCPUs (Intel Xeon)."]}}